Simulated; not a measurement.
{"property": "XPS core-level shifts at a defect", "host": "monoclinic ZrO₂", "formula": "ZrO2", "space_group": "P2_1/c", "defect": "Ta on a site of Zr next to an interstitial H", "symbol": "Ta_Zr–H_i(0)", "charge": 0, "series": ["Core-level shifts of Ta in monoclinic ZrO₂", "Core-level shifts of the host's atoms around a guest on a site of Zr next to an interstitial H in monoclinic ZrO₂"], "method": "Every value is calculated by DFT, and not measured, in the plane-wave PAW program VASP 6.6.1. The cell has 144 sites, on a lattice from r²SCAN in our DFT code, with one mean-value k-point, a cutoff of 410 eV and the PAW files H, O, Ta_pv and Zr_sv. The start is the lowest state of this charge in an earlier search of many sites, shapes and spins, in r²SCAN and HSE06. Its relaxation is in the meta-GGA r²SCAN, as a closed shell. That state's bonds, charges and core levels are used to choose at most three atoms, within 5.5 Å of the defect. On that structure, r²SCAN, the screened hybrid HSE06 and the GGA PBEsol give each one's binding energy as the difference of two total energies (ΔSCF), without and with a whole core hole. Its electron leaves the cell, the valence electrons relax, and the atoms and the other core electrons are held. The hole has no spin, and there is no spin–orbit coupling. Such an energy holds a constant of the PAW file, so only its shift is given, from a reference in the same supercell. Our own code aligns each cell with the perfect one by its far atoms' core levels, and takes out the potential of a charged defect's images, as Kumagai and Oba's point charges (Phys. Rev. B 89, 195205) in the crystal's calculated static permittivity. Bader charges are from critic2, with the smooth valence density summed in the whole density's basins, so they can differ from all-electron ones. The warm-ups start from neutral atoms' density, which in a charged cell draws a harmless warning from VASP's mixer (BRMIX).", "definitions": "A positive shift is to a higher binding energy. It's that between two peaks of one sample, with one Fermi level, in the limit of few defects. A defect that moves the Fermi level also moves all the peaks together, which isn't counted. A charged defect's own potential is counted, with no screening by free carriers or by a nearby defect of the other sign. The initial-state part is from the Kohn–Sham core level in the ground state, and the screening part is the rest, which is negative where the electrons screen the hole better than at the reference. The final state is the one that an SCF with a closed shell reached, and there are no satellites, widths or intensities. Few atoms lie beside a dilute defect, so a shift doesn't show that its peak could be seen. A small v is a vacancy.", "lab_check": "This method missed its lab check, whose mark was a mean miss of 25%. On 36 shifts of a host's atom with one or two known bonds changed, r²SCAN's mean miss was 0.63 eV, or 56% of the measured shifts' mean size (59% in HSE06 and 52% in PBEsol). Of the 34 that were measured at 0.3 eV or more, it gave 33 the right sign and 1 almost no shift, but it gave the smaller shift of Si–H in silicon the wrong sign. All are lines of O, C, Si, Ge or As, so no metal's line was checked, and none was measured at a lone defect in a bulk crystal. They are of the same bond at a surface, at an interface or in a film, where its strain, screening and charge differ. Our shift was too large in 13 of the 14 where our defect was charged (mostly O–H), and too small in 15 of the 22 where it was neutral. On 6 shifts between two forms of a guest, mostly in heavily doped or implanted samples, r²SCAN's mean miss was 2.55 eV (89%), with every sign right. Most of that miss is from two shifts in SiO₂ between forms of opposite charge, which it made about 2.5 times too large.", "known_error": "In our tests in r²SCAN, a cell about twice as large moved 35 shifts at 16 charged defects by a mean 0.02 eV (1.5% of their mean size) and at most 0.08, and 12 shifts at 6 neutral ones by a mean 0.04 eV (6%) and at most 0.15, at a deep defect in silicon. A cutoff of 600 eV with harder PAW files for the light elements moved 20 shifts by a mean 0.01 eV (0.7%). Like atoms' core levels in the perfect cells differ by up to 0.04 eV, and mostly by under 0.01, so a shift of under 0.1 eV means little. Searching 61 defects again, with three times the random moves, found a lower state at 7 of their 183 stable charges (4%).", "notes": ["H has no core level.", "In our test on one pair of gas molecules, the frozen core of this PAW file for Ta made the Ta 4f shift 16% larger than all-electron ΔSCF's in PySCF."], "lines": [{"line": "Ta 4f", "atom": "Ta2", "which": "the defect's own Ta", "neighbours_in_r²SCAN": "1 H at 1.75 Å and 7 O at 1.96 to 2.31 Å", "Bader_charge_in_r²SCAN_e": 2.77, "against": "the line of Ta_Zr(+1) in the same crystal", "shift_eV": {"r²SCAN": -1.01, "HSE06": -1.13, "PBEsol": -0.95}, "agreement_between_methods": "The three methods agree on the sign. They span 0.18 eV, or 17% of their mean size.", "parts_in_r²SCAN_eV": {"initial_state": -0.9, "screening": -0.11}, "alignment_and_images_included_in_r²SCAN_eV": -0.15, "reference_sites_in_r²SCAN": [{"neighbours": "7 O at 1.94 to 2.22 Å", "Bader_charge_e": 2.94}]}, {"line": "O 1s", "atom": "O3", "which": "the O whose bonds the defect changes most, or one of several such, which is on or near a site of its own, 2.0 Å from the nearest part of the defect", "neighbours_in_r²SCAN": "1 Ta at 1.96 Å and 2 Zr at 2.11 to 2.22 Å", "Bader_charge_in_r²SCAN_e": -1.26, "against": "the line of O on the same kind of site in the perfect crystal", "shift_eV": {"r²SCAN": 0.34, "HSE06": 0.34, "PBEsol": 0.33}, "shift_from_the_mean_line_of_all_its_sites_eV": {"r²SCAN": 0.11, "HSE06": 0.09, "PBEsol": 0.11}, "agreement_between_methods": "The three methods agree on the sign. They span 0.01 eV, or 3% of their mean size.", "parts_in_r²SCAN_eV": {"initial_state": 0.4, "screening": -0.06}, "alignment_and_images_included_in_r²SCAN_eV": -0.05, "reference_sites_in_r²SCAN": [{"share": 0.5, "neighbours": "4 Zr at 2.15 to 2.27 Å", "Bader_charge_e": -1.36, "shift_from_the_mean_eV": 0.22}, {"is_this_atom's": true, "share": 0.5, "neighbours": "3 Zr at 2.05 to 2.16 Å", "Bader_charge_e": -1.3, "shift_from_the_mean_eV": -0.22}]}, {"line": "Zr 3d", "atom": "Zr11", "which": "the Zr whose bonds the defect changes most, or one of several such, which is on or near a site of its own, 2.3 Å from the nearest part of the defect", "neighbours_in_r²SCAN": "7 O at 2.05 to 2.31 Å and 1 H at 2.34 Å", "Bader_charge_in_r²SCAN_e": 2.65, "against": "the line of Zr in the perfect crystal", "shift_eV": {"r²SCAN": 0.03, "HSE06": 0.04, "PBEsol": 0.01}, "agreement_between_methods": "The three methods agree that it's within 0.1 eV of zero. They span 0.03 eV.", "parts_in_r²SCAN_eV": {"initial_state": 0.13, "screening": -0.1}, "alignment_and_images_included_in_r²SCAN_eV": -0.05, "reference_sites_in_r²SCAN": [{"neighbours": "7 O at 2.05 to 2.27 Å", "Bader_charge_e": 2.66}]}], "structure_in_r²SCAN": {"shape": "One H lies between the sites, with 1 Ta at 1.75 Å, 6 O at 2.14 to 2.46 Å and 1 Zr at 2.34 Å. One Ta lies on a 7-fold site of Zr, with 1 H at 1.75 Å and 7 O at 1.96 to 2.31 Å. Those two atoms are 1.75 Å apart.", "largest_force_eV_per_Å": 0.03, "triplet_above_the_closed_shell_at_this_structure_and_k_point_eV": 3.27, "nearest_and_most_shifted_atoms": {"columns": "atom, x, y and z (Å from the defect's middle), Bader charge (e), and initial-state shift (eV; O 1s, Ta 4f and Zr 3d) from its own site in the perfect crystal, or for one of the defect's own atoms from its reference", "rows": ["H1 -0.358 0.023 0.797 -0.38 –", "Ta2 0.358 -0.023 -0.797 +2.77 -0.90", "O3 -1.245 1.060 -1.138 -1.26 +0.40", "O4 -0.634 -1.726 -0.400 -1.26 +0.25", "O5 1.159 1.486 0.446 -1.32 +0.09", "O6 -0.328 -0.643 -2.737 -1.28 +0.06", "O7 1.953 -1.103 -1.829 -1.34 +0.00", "O8 -1.339 -0.825 2.581 -1.29 -0.06", "O9 1.641 -1.078 0.707 -1.33 +0.01", "O10 1.478 1.518 -2.096 -1.34 -0.02", "Zr11 -0.030 -2.119 1.675 +2.65 +0.13", "O12 -1.749 1.939 1.452 -1.29 +0.01", "O13 0.648 1.535 3.108 -1.36 -0.01", "Zr14 2.239 0.427 2.130 +2.66 -0.01", "Zr15 -2.933 0.419 2.176 +2.66 +0.00", "O16 1.115 -1.108 3.343 -1.36 +0.02", "Zr17 2.660 -2.627 -0.486 +2.66 -0.10", "Zr18 2.682 2.603 -0.502 +2.66 -0.14", "Zr19 -2.502 2.612 -0.451 +2.66 +0.12", "O20 -3.582 1.548 -2.097 -1.36 +0.10"]}, "references": {"Ta_Zr(+1)": "One Ta lies on a 7-fold site of Zr, with 7 O at 1.94 to 2.22 Å."}, "primitive_cell_Å": ["5.1534 0.0000 -0.0098", "0.0000 5.2249 0.0000", "-0.8617 0.0000 5.2606"], "supercell_matrix": [[-1, -2, -1], [1, -2, 1], [-2, 1, 1]], "nearest_image_Å": 12.5}, "run_times": ["r²SCAN relaxation in VASP, with core levels and a triplet's single point, 2 runs (144 to 145 atoms): 874 to 1,235 s each on 16 vCPUs (AMD EPYC, Intel Xeon).", "r²SCAN relaxation of the perfect cell in VASP, with core levels and Bader charges (144 atoms): 405 s on 16 vCPUs (AMD EPYC).", "r²SCAN single point in VASP, and its Bader charges in critic2, 3 runs (144 to 145 atoms): 312 to 617 s each on 16 vCPUs (AMD EPYC).", "r²SCAN single points without a core hole and with each, in VASP, from a semilocal warm-up, 4 runs (144 to 145 atoms): 319 to 2,103 s each on 16 vCPUs (AMD EPYC).", "HSE06 single point without a core hole, in VASP, from a semilocal warm-up, 3 runs (144 to 145 atoms): 1,080 to 1,351 s each on 16 vCPUs (AMD EPYC).", "HSE06 single point with a core hole, in VASP, from a semilocal warm-up, 7 runs (144 to 145 atoms): 1,145 to 1,692 s each on 16 vCPUs (AMD EPYC, Intel Xeon).", "PBEsol single points without a core hole and with each, in VASP, from a semilocal warm-up, 4 runs (144 to 145 atoms): 239 to 640 s each on 16 vCPUs (AMD EPYC).", "PBEsol single point without a core hole, in VASP, from a semilocal warm-up (144 atoms): 140 s on 16 vCPUs (AMD EPYC)."]}